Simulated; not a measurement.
{"series": "Core levels of the products of the adsorption of SiH2(NMe2)2 on Ru(0001)", "what_changes": "how the surface is ended", "about": "These values are gathered from the members' own records, and the series may have further members that aren't given here. A pair of members is compared in the methods that have both. The methods disagree on it if two put it in opposite orders, each by more than any stated margin, and it's otherwise too close to tell if one is within that margin. Signs are counted likewise. A percentage is null where the mean size is within the margin. Agreement between methods doesn't show that they're right.", "quantities": [{"quantity": "Si 2p3/2 binding energy from the Fermi level, in eV", "methods_and_checks": ["Plane-wave PAW DFT in VASP 6.6.1, as the difference of total energies with and without a core hole, corrected on a surface for the hole's periodic images. Each functional takes the same structure, which r²SCAN+rVV10 in our DFT code relaxed, mostly from a learned potential's proposal. Each element's binding energies are tied to one measured line, so the functionals' agreement on their size shows little, and it's their changes between members that test them. The runs have a frozen core, and on our test molecules r²SCAN's 2p shifts of Al, Si, P and S were on average 6 to 7% larger than all-electron PySCF's, by up to 0.6 eV, and some metals' were off by as large a share or more. A small shift whose initial- and final-state parts nearly cancel can be off by a larger one. A member with unlike atoms of an element gives the sort that its note names. Unless the quantity names an element, that atom can be of another element from one member to the next, as the one that binds comes first. Outside metals each face has its own zero, its vacuum level, so a change of binding energy between faces includes that of their potentials, and spectra wouldn't show it as it stands. Members can differ in their site and coverage, and their own records have the known errors."], "members": [{"member": "bare Ru(0001)", "note": "2p3/2 of Si in C4H13N2Si, bonded to 2 N and H, and to 2 Ru of the surface; its sort is unchecked against measurements", "r²SCAN": 100.09, "RPBE": 100.11, "PBEsol": 100.11}, {"member": "Ru(0001), with a quarter layer of O in hcp hollows (2×2)", "note": "2p3/2 of Si in C4H12N2Si, bonded to 2 N, and to O and Ru of the surface; its sort is unchecked against measurements", "r²SCAN": 100.44, "RPBE": 100.45, "PBEsol": 100.42}], "agreement": {"margin": 0.1, "all methods": {"on_each_member's_sign": {"agree": 2, "disagree": 0}, "on_each_pair's_order": {"agree": 1, "disagree": 0}}, "RPBE against r²SCAN": {"on_each_member's_sign": {"agree": 2, "disagree": 0}, "on_each_pair's_order": {"agree": 1, "disagree": 0}, "mean_difference": 0.015, "mean_absolute_difference_as_percent_of_the_mean_size": 0.0, "mean_absolute_difference_in_changes_between_members_as_percent_of_their_mean_size": 2.9}, "PBEsol against r²SCAN": {"on_each_member's_sign": {"agree": 2, "disagree": 0}, "on_each_pair's_order": {"agree": 1, "disagree": 0}, "mean_difference": 0.0, "mean_absolute_difference_as_percent_of_the_mean_size": 0.0, "mean_absolute_difference_in_changes_between_members_as_percent_of_their_mean_size": 11.4}}}, {"quantity": "shift from free SiH2(NMe2)2's Si bonded to 2 H and 2 N, in eV", "methods_and_checks": ["Plane-wave PAW DFT in VASP 6.6.1, as the difference of total energies with and without a core hole, corrected on a surface for the hole's periodic images. Each functional takes the same structure, which r²SCAN+rVV10 in our DFT code relaxed, mostly from a learned potential's proposal. Each element's binding energies are tied to one measured line, so the functionals' agreement on their size shows little, and it's their changes between members that test them. The runs have a frozen core, and on our test molecules r²SCAN's 2p shifts of Al, Si, P and S were on average 6 to 7% larger than all-electron PySCF's, by up to 0.6 eV, and some metals' were off by as large a share or more. A small shift whose initial- and final-state parts nearly cancel can be off by a larger one. A member with unlike atoms of an element gives the sort that its note names. Unless the quantity names an element, that atom can be of another element from one member to the next, as the one that binds comes first. Outside metals each face has its own zero, its vacuum level, so a change of binding energy between faces includes that of their potentials, and spectra wouldn't show it as it stands. Members can differ in their site and coverage, and their own records have the known errors."], "members": [{"member": "bare Ru(0001)", "note": "2p3/2 of Si in C4H13N2Si, bonded to 2 N and H, and to 2 Ru of the surface; counted from free SiH2(NMe2)2's Si bonded to 2 H and 2 N; its sort is unchecked against measurements", "r²SCAN": -1.21, "RPBE": -1.29, "PBEsol": -1.0}, {"member": "Ru(0001), with a quarter layer of O in hcp hollows (2×2)", "note": "2p3/2 of Si in C4H12N2Si, bonded to 2 N, and to O and Ru of the surface; counted from free SiH2(NMe2)2's Si bonded to 2 H and 2 N; its sort is unchecked against measurements", "r²SCAN": -0.69, "RPBE": -0.79, "PBEsol": -0.56}], "agreement": {"margin": 0.1, "all methods": {"on_each_member's_sign": {"agree": 2, "disagree": 0}, "on_each_pair's_order": {"agree": 1, "disagree": 0}}, "RPBE against r²SCAN": {"on_each_member's_sign": {"agree": 2, "disagree": 0}, "on_each_pair's_order": {"agree": 1, "disagree": 0}, "mean_difference": -0.09, "mean_absolute_difference_as_percent_of_the_mean_size": 9.5, "mean_absolute_difference_in_changes_between_members_as_percent_of_their_mean_size": 3.8}, "PBEsol against r²SCAN": {"on_each_member's_sign": {"agree": 2, "disagree": 0}, "on_each_pair's_order": {"agree": 1, "disagree": 0}, "mean_difference": 0.17, "mean_absolute_difference_as_percent_of_the_mean_size": 17.9, "mean_absolute_difference_in_changes_between_members_as_percent_of_their_mean_size": 15.4}}}, {"quantity": "N 1s binding energy from the Fermi level, in eV", "methods_and_checks": ["Plane-wave PAW DFT in VASP 6.6.1, as the difference of total energies with and without a core hole, corrected on a surface for the hole's periodic images. Each functional takes the same structure, which r²SCAN+rVV10 in our DFT code relaxed, mostly from a learned potential's proposal. Each element's binding energies are tied to one measured line, so the functionals' agreement on their size shows little, and it's their changes between members that test them. The runs have a frozen core, and on our test molecules r²SCAN's 2p shifts of Al, Si, P and S were on average 6 to 7% larger than all-electron PySCF's, by up to 0.6 eV, and some metals' were off by as large a share or more. A small shift whose initial- and final-state parts nearly cancel can be off by a larger one. A member with unlike atoms of an element gives the sort that its note names. Unless the quantity names an element, that atom can be of another element from one member to the next, as the one that binds comes first. Outside metals each face has its own zero, its vacuum level, so a change of binding energy between faces includes that of their potentials, and spectra wouldn't show it as it stands. Members can differ in their site and coverage, and their own records have the known errors."], "members": [{"member": "bare Ru(0001)", "note": "1s of N in C4H13N2Si, bonded to 2 C and Si, and to Ru of the surface; its sort is unchecked against measurements", "r²SCAN": 398.87, "RPBE": 398.91, "PBEsol": 399.02}, {"member": "Ru(0001), with a quarter layer of O in hcp hollows (2×2)", "note": "1s of N in C4H12N2Si, bonded to 2 C and Si, and to Ru of the surface; its sort is unchecked against measurements", "r²SCAN": 398.65, "RPBE": 398.72, "PBEsol": 398.84}], "agreement": {"margin": 0.1, "all methods": {"on_each_member's_sign": {"agree": 2, "disagree": 0}, "on_each_pair's_order": {"agree": 1, "disagree": 0}}, "RPBE against r²SCAN": {"on_each_member's_sign": {"agree": 2, "disagree": 0}, "on_each_pair's_order": {"agree": 1, "disagree": 0}, "mean_difference": 0.055, "mean_absolute_difference_as_percent_of_the_mean_size": 0.0, "mean_absolute_difference_in_changes_between_members_as_percent_of_their_mean_size": 13.6}, "PBEsol against r²SCAN": {"on_each_member's_sign": {"agree": 2, "disagree": 0}, "on_each_pair's_order": {"agree": 1, "disagree": 0}, "mean_difference": 0.17, "mean_absolute_difference_as_percent_of_the_mean_size": 0.0, "mean_absolute_difference_in_changes_between_members_as_percent_of_their_mean_size": 18.2}}}, {"quantity": "shift from free SiH2(NMe2)2's N bonded to 2 C and Si, in eV", "methods_and_checks": ["Plane-wave PAW DFT in VASP 6.6.1, as the difference of total energies with and without a core hole, corrected on a surface for the hole's periodic images. Each functional takes the same structure, which r²SCAN+rVV10 in our DFT code relaxed, mostly from a learned potential's proposal. Each element's binding energies are tied to one measured line, so the functionals' agreement on their size shows little, and it's their changes between members that test them. The runs have a frozen core, and on our test molecules r²SCAN's 2p shifts of Al, Si, P and S were on average 6 to 7% larger than all-electron PySCF's, by up to 0.6 eV, and some metals' were off by as large a share or more. A small shift whose initial- and final-state parts nearly cancel can be off by a larger one. A member with unlike atoms of an element gives the sort that its note names. Unless the quantity names an element, that atom can be of another element from one member to the next, as the one that binds comes first. Outside metals each face has its own zero, its vacuum level, so a change of binding energy between faces includes that of their potentials, and spectra wouldn't show it as it stands. Members can differ in their site and coverage, and their own records have the known errors."], "members": [{"member": "bare Ru(0001)", "note": "1s of N in C4H13N2Si, bonded to 2 C and Si, and to Ru of the surface; counted from free SiH2(NMe2)2's N bonded to 2 C and Si; its sort is unchecked against measurements", "r²SCAN": -0.08, "RPBE": -0.17, "PBEsol": 0.04}, {"member": "Ru(0001), with a quarter layer of O in hcp hollows (2×2)", "note": "1s of N in C4H12N2Si, bonded to 2 C and Si, and to Ru of the surface; counted from free SiH2(NMe2)2's N bonded to 2 C and Si; its sort is unchecked against measurements", "r²SCAN": -0.13, "RPBE": -0.2, "PBEsol": -0.01}], "agreement": {"margin": 0.1, "all methods": {"on_each_member's_sign": {"agree": 0, "disagree": 0, "too_close_to_tell": 2}, "on_each_pair's_order": {"agree": 0, "disagree": 0, "too_close_to_tell": 1}}, "RPBE against r²SCAN": {"on_each_member's_sign": {"agree": 1, "disagree": 0, "too_close_to_tell": 1}, "on_each_pair's_order": {"agree": 0, "disagree": 0, "too_close_to_tell": 1}, "mean_difference": -0.08, "mean_absolute_difference_as_percent_of_the_mean_size": 76.2, "mean_absolute_difference_in_changes_between_members_as_percent_of_their_mean_size": null}, "PBEsol against r²SCAN": {"on_each_member's_sign": {"agree": 0, "disagree": 0, "too_close_to_tell": 2}, "on_each_pair's_order": {"agree": 0, "disagree": 0, "too_close_to_tell": 1}, "mean_difference": 0.12, "mean_absolute_difference_as_percent_of_the_mean_size": 114.3, "mean_absolute_difference_in_changes_between_members_as_percent_of_their_mean_size": null}}}, {"quantity": "C 1s binding energy from the Fermi level, in eV", "methods_and_checks": ["Plane-wave PAW DFT in VASP 6.6.1, as the difference of total energies with and without a core hole, corrected on a surface for the hole's periodic images. Each functional takes the same structure, which r²SCAN+rVV10 in our DFT code relaxed, mostly from a learned potential's proposal. Each element's binding energies are tied to one measured line, so the functionals' agreement on their size shows little, and it's their changes between members that test them. The runs have a frozen core, and on our test molecules r²SCAN's 2p shifts of Al, Si, P and S were on average 6 to 7% larger than all-electron PySCF's, by up to 0.6 eV, and some metals' were off by as large a share or more. A small shift whose initial- and final-state parts nearly cancel can be off by a larger one. A member with unlike atoms of an element gives the sort that its note names. Unless the quantity names an element, that atom can be of another element from one member to the next, as the one that binds comes first. Outside metals each face has its own zero, its vacuum level, so a change of binding energy between faces includes that of their potentials, and spectra wouldn't show it as it stands. Members can differ in their site and coverage, and their own records have the known errors."], "members": [{"member": "bare Ru(0001)", "note": "1s of C in C4H13N2Si, bonded to 3 H and N; its own record has a doubt; its sort is unchecked against measurements. With a hole in every cell the work function is under 2 eV, so the species probably draws too many electrons.", "r²SCAN": 285.71, "RPBE": 285.72, "PBEsol": 285.62}, {"member": "Ru(0001), with a quarter layer of O in hcp hollows (2×2)", "note": "1s of C in C4H12N2Si, bonded to 3 H and N; the mean of 2 at 285.37 and 2 at 285.15 in r²SCAN; its own record has a doubt; its sort is unchecked against measurements. With a hole in every cell the work function is under 2 eV, so the species probably draws too many electrons.", "r²SCAN": 285.26, "RPBE": 285.31, "PBEsol": 285.22}], "agreement": {"margin": 0.1, "all methods": {"on_each_member's_sign": {"agree": 2, "disagree": 0}, "on_each_pair's_order": {"agree": 1, "disagree": 0}}, "RPBE against r²SCAN": {"on_each_member's_sign": {"agree": 2, "disagree": 0}, "on_each_pair's_order": {"agree": 1, "disagree": 0}, "mean_difference": 0.03, "mean_absolute_difference_as_percent_of_the_mean_size": 0.0, "mean_absolute_difference_in_changes_between_members_as_percent_of_their_mean_size": 8.9}, "PBEsol against r²SCAN": {"on_each_member's_sign": {"agree": 2, "disagree": 0}, "on_each_pair's_order": {"agree": 1, "disagree": 0}, "mean_difference": -0.065, "mean_absolute_difference_as_percent_of_the_mean_size": 0.0, "mean_absolute_difference_in_changes_between_members_as_percent_of_their_mean_size": 11.1}}}, {"quantity": "shift from free SiH2(NMe2)2's C bonded to 3 H and N, in eV", "methods_and_checks": ["Plane-wave PAW DFT in VASP 6.6.1, as the difference of total energies with and without a core hole, corrected on a surface for the hole's periodic images. Each functional takes the same structure, which r²SCAN+rVV10 in our DFT code relaxed, mostly from a learned potential's proposal. Each element's binding energies are tied to one measured line, so the functionals' agreement on their size shows little, and it's their changes between members that test them. The runs have a frozen core, and on our test molecules r²SCAN's 2p shifts of Al, Si, P and S were on average 6 to 7% larger than all-electron PySCF's, by up to 0.6 eV, and some metals' were off by as large a share or more. A small shift whose initial- and final-state parts nearly cancel can be off by a larger one. A member with unlike atoms of an element gives the sort that its note names. Unless the quantity names an element, that atom can be of another element from one member to the next, as the one that binds comes first. Outside metals each face has its own zero, its vacuum level, so a change of binding energy between faces includes that of their potentials, and spectra wouldn't show it as it stands. Members can differ in their site and coverage, and their own records have the known errors."], "members": [{"member": "bare Ru(0001)", "note": "1s of C in C4H13N2Si, bonded to 3 H and N; counted from free SiH2(NMe2)2's C bonded to 3 H and N; its own record has a doubt; its sort is unchecked against measurements. With a hole in every cell the work function is under 2 eV, so the species probably draws too many electrons.", "r²SCAN": -0.5, "RPBE": -0.6, "PBEsol": -0.44}, {"member": "Ru(0001), with a quarter layer of O in hcp hollows (2×2)", "note": "1s of C in C4H12N2Si, bonded to 3 H and N; the mean of 2 at -0.67 and 2 at -0.89 in r²SCAN; counted from free SiH2(NMe2)2's C bonded to 3 H and N; its own record has a doubt; its sort is unchecked against measurements. With a hole in every cell the work function is under 2 eV, so the species probably draws too many electrons.", "r²SCAN": -0.78, "RPBE": -0.85, "PBEsol": -0.72}], "agreement": {"margin": 0.1, "all methods": {"on_each_member's_sign": {"agree": 2, "disagree": 0}, "on_each_pair's_order": {"agree": 1, "disagree": 0}}, "RPBE against r²SCAN": {"on_each_member's_sign": {"agree": 2, "disagree": 0}, "on_each_pair's_order": {"agree": 1, "disagree": 0}, "mean_difference": -0.085, "mean_absolute_difference_as_percent_of_the_mean_size": 13.3, "mean_absolute_difference_in_changes_between_members_as_percent_of_their_mean_size": 10.7}, "PBEsol against r²SCAN": {"on_each_member's_sign": {"agree": 2, "disagree": 0}, "on_each_pair's_order": {"agree": 1, "disagree": 0}, "mean_difference": 0.06, "mean_absolute_difference_as_percent_of_the_mean_size": 9.4, "mean_absolute_difference_in_changes_between_members_as_percent_of_their_mean_size": 0.0}}}, {"quantity": "shift from the substrate's own line, of a surface atom that the species has changed, in eV", "methods_and_checks": ["Plane-wave PAW DFT in VASP 6.6.1, as the difference of total energies with and without a core hole, corrected on a surface for the hole's periodic images. Each functional takes the same structure, which r²SCAN+rVV10 in our DFT code relaxed, mostly from a learned potential's proposal. Each element's binding energies are tied to one measured line, so the functionals' agreement on their size shows little, and it's their changes between members that test them. The runs have a frozen core, and on our test molecules r²SCAN's 2p shifts of Al, Si, P and S were on average 6 to 7% larger than all-electron PySCF's, by up to 0.6 eV, and some metals' were off by as large a share or more. A small shift whose initial- and final-state parts nearly cancel can be off by a larger one. A member with unlike atoms of an element gives the sort that its note names. Unless the quantity names an element, that atom can be of another element from one member to the next, as the one that binds comes first. Outside metals each face has its own zero, its vacuum level, so a change of binding energy between faces includes that of their potentials, and spectra wouldn't show it as it stands. Members can differ in their site and coverage, and their own records have the known errors."], "members": [{"member": "bare Ru(0001)", "note": "3d5/2 of surface Ru bonded to 9 Ru, and to N of the species; its sort is unchecked against measurements", "r²SCAN": -0.15, "RPBE": -0.15, "PBEsol": -0.12}, {"member": "Ru(0001), with a quarter layer of O in hcp hollows (2×2)", "note": "3d5/2 of surface Ru bonded to 9 Ru, and to N of the species; its sort is unchecked against measurements", "r²SCAN": -0.05, "RPBE": -0.06, "PBEsol": -0.04}], "agreement": {"margin": 0.1, "all methods": {"on_each_member's_sign": {"agree": 1, "disagree": 0, "too_close_to_tell": 1}, "on_each_pair's_order": {"agree": 0, "disagree": 0, "too_close_to_tell": 1}}, "RPBE against r²SCAN": {"on_each_member's_sign": {"agree": 1, "disagree": 0, "too_close_to_tell": 1}, "on_each_pair's_order": {"agree": 0, "disagree": 0, "too_close_to_tell": 1}, "mean_difference": -0.005, "mean_absolute_difference_as_percent_of_the_mean_size": null, "mean_absolute_difference_in_changes_between_members_as_percent_of_their_mean_size": null}, "PBEsol against r²SCAN": {"on_each_member's_sign": {"agree": 1, "disagree": 0, "too_close_to_tell": 1}, "on_each_pair's_order": {"agree": 0, "disagree": 0, "too_close_to_tell": 1}, "mean_difference": 0.02, "mean_absolute_difference_as_percent_of_the_mean_size": null, "mean_absolute_difference_in_changes_between_members_as_percent_of_their_mean_size": null}}}]}